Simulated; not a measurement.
{"formula": "NaAm(CO3)2", "space_group": "Pmc2_1", "property": "magnetic ordering temperature, exchange couplings and magnons", "method": {"name": "r²SCAN fit to collinear orders' energies, with a classical Monte Carlo", "program": "The DFT code and UppASD 6.0.2", "known_error": "Our tests had too few crystals with such spins to give its error."}, "notes": ["The couplings are from the energies of collinear orders, with the relaxed crystal held. 17 runs were made, in cells of up to 40 atoms. The k-meshes have 36 to 72 points.", "The Curie–Weiss temperature is much rougher than an ordering temperature, and can have the wrong sign where couplings compete.", "With the same couplings, quantum spins S would have mean-field and Curie–Weiss temperatures (S + 1)/S times as large as these classical ones.", "The remaining notes are on the crystal's structure and ground state.", "Nearly all the compounds of Am from which the hull is built are copies of like elements' compounds, so a missing competing phase is likelier than usual.", "A partly filled 5f shell has several states in r²SCAN, and a calculation can end in one that is up to 0.1 eV per atom above the lowest, with another gap and another ranking of the magnetic orders. In our tests against measurement, r²SCAN bound trivalent americium too weakly, by about 0.8 eV for each Am atom, and tetravalent by 0.4. So it can make americium divalent where it really isn't.", "The ground state's moments on americium are the spins alone, without the orbital moments that spin–orbit coupling brings. In trivalent americium, the usual kind, the orbital moment cancels the spin, so americium may really have no moment.", "r²SCAN puts the filled 5f levels of americium too high and the empty ones too low, so the real gap may be much wider than r²SCAN's, as it was by 1.5 to 2 eV in our tests of three dioxides.", "With spin–orbit coupling a gap in r²SCAN is usually too narrow, so it needn't be nearer the real one than the gap without.", "r²SCAN can choose the wrong magnetic order, or give one to a crystal that really has none."], "caution": "The crystal's structure or ground state is in some doubt; see the notes after the results.", "values": {"neel_temperature_K": null}, "structure": {"cell": {"a": 5.119, "b": 6.366, "c": 7.08}, "sites": [["Na", "2a", 0, 0.0275, 0], ["Am", "2b", 0.5, 0.3625, 0.3068], ["C", "2a", 0, 0.4711, 0.9694], ["C", "2b", 0.5, 0.081, 0.7172], ["O", "2a", 0, 0.3483, 0.3892], ["O", "2b", 0.5, 0.2649, 0.6435], ["O", "4c", 0.2204, 0.3814, 0.0031], ["O", "4c", 0.2875, 0.0181, 0.253]], "relaxed_in": "r²SCAN", "starting_structure": "a guess, made by putting other elements into another crystal's structure, with its cell estimated from like compounds, by learned potentials and a fit to DFT's volumes"}, "ground_state": {"method": "r²SCAN", "program": "dft", "energy_above_hull_meV_per_atom": 0, "magnetic_order": "antiferromagnetic"}, "notes_on_the_results": {"notes": ["Because of the f moments of Am, none of the figures below is given as a value.", "They are fitted to E = −Σ J e·e over pairs of unit vectors, so a positive J favours parallel spins. There are 7 couplings, out to 7.7 Å, which take in those of longer bonds. Of the couplings, 2 are too small to tell from none, and taken as none. The fit misses the energies by 0.02 meV per spin, where those energies span 5.4 meV per spin. The spins are Am 6.0 μB, by the orders' net moments. Spin–orbit coupling is left out, and the functional describes the f moments of Am badly, so what follows may be far from the truth.", "The chief couplings in meV, each with the first atom's number of such neighbours and how their spins lie: Am–Am −1.23 (2 at 3.95 Å, opposed), +0.84 (2 at 5.12 Å, parallel), +0.62 (2 at 5.82 Å, parallel), +0.24 (2 at 6.37 Å, opposed), +0.19 (4 at 6.47 Å, opposed).", "All of one atom's couplings add up to: Am +4.17 meV. In such a sum each counts as positive where it favours this order. In the model, parallel spins lie 1.2 meV per spin above this order, with the structure held.", "In the model this order is stable against every small turn, so no spiral, canting or other order lies lower.", "In a classical Monte Carlo (UppASD) it orders at 9.7 K, against 16 K in mean field. The Curie–Weiss temperature is +6.6 K for these classical spins.", "Magnons, by UppASD's linear spin-wave theory without anisotropy: their band is 2.1 meV wide, and long waves travel at 0.34 km/s in the fastest direction and 0.17 in the slowest.", "The remaining notes are on the crystal's structure and ground state.", "The ground state's band edges weren't searched for again with spin–orbit coupling, so its gap with that may be too wide."]}, "run_times": {"this_property": ["r²SCAN single point, 16 runs (spin-polarised): from 53 s (40 atoms, 40 k-points) to 2.4 min (40 atoms, 54 k-points) on 16 vCPUs, summing to 24 min.", "r²SCAN single point (20 atoms, 72 k-points, spin-polarised): 96 s on 4 vCPUs (Intel Xeon).", "UppASD, classical Heisenberg Monte Carlo temperature scan with the model's ground state and spin waves (4 spins and 24 couplings per cell, supercells of some thousands of spins): 28 s on 16 vCPUs (AMD EPYC).", "Together these used 6.7 vCPU-hours."]}}